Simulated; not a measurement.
{"material": "amorphous Ga₂₂Ge₁₅Se₆₃", "nominal_atomic_percent": {"Ga": 22.0, "Ge": 15.0, "Se": 63.0}, "how_its_cells_were_made": "A learned potential (a NEP) cooled 6 melts of about 100 atoms (starting temperature 1200 K) at 0.7 K/ps, under 0.3 GPa, and another, PET-MAD, annealed them. VASP, in r²SCAN+rVV10 without spin, then relaxed each glass's atoms and volume at 0 K. The melts were cooled under a load, which was chosen to bring six trial glasses near their measured densities. So fast a quench leaves more disorder than a real glass has, and the composition may really crystallise or unmix.", "cell": "Number 6 of 6. One cell's values scatter about the glass's.", "atoms_in_the_cell": {"Ga": 22, "Ge": 15, "Se": 63}, "structure": {"method": "A learned potential's quench, last relaxed in r²SCAN+rVV10 by our DFT code.", "cubic_cell_side_angstrom": 14.112, "positions_angstrom": {"Ga": [[8.78, 11.21, 2.75], [12.62, 3.44, 3.05], [7.01, 5.15, 0.48], [9.88, 3.94, 0.32], [2.35, 2.79, 11.97], [7.27, 2.54, 6.37], [10.27, 12.61, 12.15], [5.55, 1.51, 13.8], [9.39, 8.16, 9.17], [1.47, 11.72, 2.94], [2.85, 13.22, 6.22], [10.12, 6.98, 12.61], [13.08, 0.56, 6.16], [6.14, 2.92, 10.15], [10.52, 2.55, 6.65], [4.31, 11.71, 0.34], [13.67, 0.05, 11.84], [11.33, 11.59, 4.56], [4.07, 10.41, 4.6], [1.48, 0.62, 8.83], [5.34, 0.02, 7.75], [13.08, 2.82, 13.47]], "Ge": [[9.53, 9.37, 5.7], [8.62, 0.19, 9.23], [8.96, 7.69, 1.15], [1.39, 8.59, 10.21], [13.06, 3.56, 9.86], [1.89, 4.53, 3.9], [5.84, 8.23, 5.87], [6.57, 6.4, 9.03], [13.97, 7.71, 7.73], [13.24, 6.12, 5.31], [5.29, 3.36, 2.97], [1.27, 4.88, 0.71], [2.89, 9.94, 12.51], [7.96, 12.84, 14.1], [13.02, 12.0, 1.22]], "Se": [[7.34, 2.56, 3.98], [3.31, 13.16, 8.65], [5.62, 10.5, 6.44], [0.96, 8.52, 12.54], [4.47, 1.65, 11.52], [8.85, 10.92, 13.07], [1.76, 6.43, 2.47], [0.09, 13.13, 9.83], [2.34, 12.14, 13.15], [7.58, 9.25, 2.2], [10.37, 4.66, 12.26], [11.1, 8.11, 0.42], [7.49, 3.03, 13.62], [13.41, 5.16, 13.59], [8.08, 7.54, 5.44], [0.2, 13.66, 2.29], [11.07, 8.08, 10.79], [0.48, 8.05, 5.45], [8.91, 5.55, 8.73], [8.86, 11.61, 5.14], [12.69, 12.13, 12.89], [11.99, 5.7, 3.39], [0.88, 2.97, 2.35], [8.94, 4.48, 6.55], [4.32, 1.61, 1.71], [12.18, 1.84, 8.17], [3.85, 12.06, 2.69], [7.11, 8.55, 9.74], [6.8, 12.89, 9.15], [8.88, 0.7, 6.78], [10.33, 9.84, 7.83], [0.98, 1.32, 13.41], [4.72, 9.43, 13.9], [5.25, 5.5, 1.98], [8.42, 2.24, 10.35], [9.47, 0.36, 13.38], [11.61, 1.75, 4.57], [5.82, 13.23, 13.13], [3.48, 9.65, 10.22], [12.04, 6.34, 7.34], [0.56, 4.33, 5.83], [10.52, 13.04, 9.79], [1.32, 1.06, 6.37], [10.92, 12.5, 2.32], [5.0, 13.83, 5.41], [0.05, 10.05, 1.87], [11.31, 9.19, 4.18], [7.36, 13.03, 2.24], [4.35, 8.12, 4.04], [7.63, 7.16, 13.29], [12.66, 12.37, 6.33], [1.84, 11.2, 5.35], [5.36, 2.5, 7.84], [1.41, 6.52, 9.06], [13.84, 9.72, 8.91], [11.48, 2.31, 1.19], [3.06, 4.6, 13.35], [5.62, 5.15, 10.77], [3.85, 3.66, 4.82], [8.94, 5.35, 2.07], [12.06, 1.86, 11.55], [1.46, 2.92, 9.68], [5.13, 6.34, 7.19]]}}, "density": {"method": "The volume that VASP's r²SCAN+rVV10 gave after the learned potential's quench.", "known_error": "It was about 4% under the measured density in 32 chalcogenide glasses and films.", "g_per_cm3": 4.49}, "thermal_conductivity": {"method": "Calculated by the harmonic theory of Allen and Feldman, in r²SCAN+rVV10 without spin, by our plane-wave PAW DFT code. That relaxed the cell's atoms again at its volume, to 0.003 eV/Å, and found its force constants by perturbation theory, at 420 eV and Γ. They were interpolated to 4×4×4 wavevectors, with the long-ranged forces of the Born charges. A mode's diffusivity sums its couplings to the others by the heat flux, and we gave that sum's delta function a Gaussian's standard deviation of 0.46 meV, which is four spacings of the lower half of the modes. The modes have Bose–Einstein statistics, and the structure is frozen at every temperature. Anharmonicity, the long free paths of sound waves, any electrons' heat and a film's interfaces are left out.", "known_error": "It usually reads low, and it failed its check on changes. For about 35 chalcogenide glasses and films at room temperature, it gave a median of about 0.75 of the measured value, and 0.6 to 1.15 for eight in ten. Most bulk selenides read about 0.7, as did Ge₂Sb₂Te₅, the best-measured film, while one laboratory's films and two Te-rich glasses mostly read high. It followed the changes among bulk Ge–Ga–Se glasses, but among like tellurides it did worse than assuming none. Other temperatures are unchecked, and many such glasses soften or crystallise below 600 K.", "at_300_k_w_per_m_k": 0.198, "along_x_y_and_z_at_300_k_w_per_m_k": [0.212, 0.155, 0.227], "by_temperature_w_per_m_k": {"100 K": 0.169, "150 K": 0.185, "200 K": 0.192, "250 K": 0.196, "300 K": 0.198, "400 K": 0.2, "500 K": 0.201, "600 K": 0.202}}, "dielectric_response": {"method": "Perturbation theory in r²SCAN+rVV10 by our DFT code, on one shifted k-point, with the ions' part from the harmonic modes at Γ. One soft mode can dominate that part in a cell.", "known_error": "These weren't checked against measurements, and defect levels in a quenched cell's gap can inflate them. In 99 chalcogenide cells the electronic constant was a median 6% above that of a method in VASP, and the static one 9%.", "electronic_dielectric_constant": 6.21, "static_dielectric_constant": 9.36, "mean_born_charges_e": {"Ga": 2.43, "Ge": 2.38, "Se": -1.42}}, "run_times": ["r²SCAN+rVV10 relaxation, perturbation theory with a field and Allen–Feldman sums in our DFT code (100 atoms): 3,156 s on 16 vCPUs (AMD EPYC)."]}